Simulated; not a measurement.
{"formula": "Zr2Pt2GaSb", "space_group": "I-42d", "property": "phonon spectrum", "method": {"name": "harmonic phonons by finite displacements in r²SCAN", "program": "The DFT code for the forces and phonopy 4.13 for the interpolation, with our own scripts for the force constants and sums", "known_error": "In our tests of r²SCAN on insulators without moments, the highest optical frequency at Γ, without any longitudinal shift, was typically 1.3% from the measured one (91 crystals) and the entropy at 298 K 1.2% (62), with nine in ten within about 6 and 4%, but one soft polar mode was 30% too low."}, "notes": ["The force constants are from frozen waves at 4 distinct wavevectors, on a superlattice that is at least 12 Å across.", "The LO–TO splitting is from Born charges and ε∞ found by perturbation theory with r²SCAN.", "The optical frequencies at Γ are without the shift of the longitudinal modes.", "The sums over the modes are given whether or not the crystal survives to each temperature, and leave out anharmonicity and thermal expansion.", "An instability between the calculated wavevectors could be missed, as could a weak one to a uniform strain.", "The Debye temperature is that of a Debye spectrum with the same mean frequency, and can lie far from the usual one, which rests on the sound waves.", "The dispersion's lines are in the reciprocal axes of the conventional cell, and run from Γ up to the wave that doubles the primitive cell. A point with * is interpolated, which is least sure for the lowest branches, and can make a real mode imaginary. At ζ = 0 the longitudinal modes have their shift for that direction.", "Wavevectors q are in the reciprocal axes of the conventional cell.", "The values leave out spin–orbit coupling.", "The remaining notes are on the crystal's structure and ground state.", "In an intermetallic compound, boride, carbide or silicide of a transition metal, the gap in r²SCAN can be too wide as well as too narrow.", "With spin–orbit coupling a gap in r²SCAN is usually too narrow, so it needn't be nearer the real one than the gap without."], "structure": {"cell": {"a": 6.292, "c": 12.567}, "sites": [["Zr", "8c", 0, 0, 0.2446], ["Pt", "8d", 0.2443, 0.25, 0.125], ["Ga", "4a", 0, 0, 0], ["Sb", "4b", 0, 0, 0.5]], "relaxed_in": "r²SCAN", "starting_structure": "a calculated one from the Open Quantum Materials Database"}, "values": {"has_imaginary_modes": false, "highest_frequency_cm-1": 239, "optical_frequencies_at_gamma_cm-1": [99, 99, 100, 100, 109, 114, 114, 117, 122, 122, 133, 133, 136, 138, 140, 140, 164, 164, 167, 169, 171, 195, 195, 201, 201, 201, 206, 206, 229, 230, 230, 236, 236], "highest_longitudinal_frequency_at_gamma_cm-1": 239, "frequencies_at_zone_boundary_cm-1": {"q = (0, 0, 1)": [65, 65, 66, 66, 101, 101, 101, 101, 106, 106, 122, 122, 136, 136, 136, 136, 139, 139, 155, 155, 156, 156, 157, 157, 201, 201, 205, 205, 215, 215, 220, 220, 227, 227, 234, 234], "q = (1/2, 0, 1/2)": [66, 66, 73, 74, 91, 92, 106, 107, 111, 114, 116, 120, 129, 133, 144, 145, 149, 152, 158, 159, 162, 164, 167, 174, 190, 196, 199, 199, 208, 211, 213, 215, 220, 230, 234, 235], "q = (1/2, 1/2, 0)": [77, 77, 81, 81, 81, 81, 90, 90, 121, 121, 129, 129, 142, 142, 158, 158, 161, 161, 162, 162, 165, 165, 168, 168, 187, 187, 192, 192, 203, 203, 213, 213, 223, 223, 233, 233]}, "dispersion_cm-1": {"(ζ, 0, 0)": {"ζ = 0": [0, 0, 0, 99, 99, 100, 100, 109, 114, 114, 117, 122, 123, 133, 133, 136, 138, 140, 140, 164, 167, 169, 171, 171, 195, 201, 201, 201, 205, 206, 207, 229, 230, 230, 236, 239], "ζ = 1/2*": [64, 66, 77, 77, 89, 91, 100, 104, 113, 116, 117, 121, 128, 135, 139, 141, 154, 155, 157, 161, 162, 166, 169, 172, 190, 195, 196, 202, 207, 210, 212, 216, 222, 231, 232, 236], "ζ = 1": [65, 65, 66, 66, 101, 101, 101, 101, 106, 106, 122, 122, 136, 136, 136, 136, 139, 139, 155, 155, 156, 156, 157, 157, 201, 201, 205, 205, 215, 215, 220, 220, 227, 227, 234, 234]}, "(ζ, ζ, 0)": {"ζ = 0": [0, 0, 0, 99, 99, 100, 100, 109, 114, 114, 117, 122, 123, 133, 133, 136, 138, 140, 140, 164, 167, 169, 171, 171, 195, 201, 201, 201, 205, 206, 207, 229, 230, 230, 236, 239], "ζ = 1/4*": [41, 49, 84, 88, 88, 95, 97, 99, 110, 119, 120, 124, 132, 137, 137, 143, 150, 151, 159, 161, 166, 169, 169, 170, 191, 197, 199, 200, 202, 206, 210, 221, 222, 231, 234, 236], "ζ = 1/2": [77, 77, 81, 81, 81, 81, 90, 90, 121, 121, 129, 129, 142, 142, 158, 158, 161, 161, 162, 162, 165, 165, 168, 168, 187, 187, 192, 192, 203, 203, 213, 213, 223, 223, 233, 233]}, "(0, 0, ζ)": {"ζ = 0": [0, 0, 0, 99, 99, 100, 100, 109, 114, 114, 118, 122, 122, 133, 133, 136, 138, 140, 140, 164, 164, 168, 171, 176, 195, 195, 201, 201, 206, 206, 213, 229, 230, 230, 236, 236], "ζ = 1/2*": [35, 35, 59, 89, 89, 100, 100, 104, 107, 122, 122, 125, 128, 130, 135, 135, 142, 146, 146, 153, 154, 162, 162, 171, 197, 197, 206, 206, 210, 212, 214, 225, 229, 229, 235, 235], "ζ = 1": [65, 65, 66, 66, 101, 101, 101, 101, 106, 106, 122, 122, 136, 136, 136, 136, 139, 139, 155, 155, 156, 156, 157, 157, 201, 201, 205, 205, 215, 215, 220, 220, 227, 227, 234, 234]}}, "density_of_states": {"bin_width_cm-1": 20, "percent_of_modes": [0, 1, 2, 5, 12, 7, 13, 15, 12, 9, 13, 11]}, "mean_frequency_cm-1": 153, "mean_frequency_by_element_cm-1": {"Zr": 187, "Pt": 118, "Ga": 159, "Sb": 150}, "debye_temperature_of_the_mean_frequency_K": 294, "widest_gap_cm-1": 11, "branch_groups": [{"branches": 24, "range_cm-1": [0, 176], "kinetic_energy_percent": {"Pt": 44, "Sb": 21, "Ga": 20, "Zr": 14}}, {"branches": 12, "range_cm-1": [187, 239], "kinetic_energy_percent": {"Zr": 72, "Pt": 11}}], "zero_point_energy_meV_per_atom": 28.5, "vibrational_free_energy_meV_per_atom": {"50 K": 28, "100 K": 24, "200 K": 4, "298 K": -27, "600 K": -165, "1000 K": -408}, "vibrational_entropy_J_per_K_mol_atoms": {"50 K": 3.3, "100 K": 11.7, "200 K": 25.6, "298 K": 34.8, "600 K": 51.8, "1000 K": 64.4}, "isochoric_heat_capacity_J_per_K_mol_atoms": {"50 K": 7.5, "100 K": 16.8, "200 K": 22.4, "298 K": 23.7, "600 K": 24.6, "1000 K": 24.8}, "isochoric_specific_heat_at_298_K_J_per_g_K": 0.186, "mean_on_site_force_constant_N_per_m": {"Zr": 200, "Pt": 183, "Ga": 108, "Sb": 173}, "rms_displacement_along_one_axis_at_298_K_Å": {"Zr": 0.063, "Pt": 0.066, "Ga": 0.076, "Sb": 0.065}, "rms_displacement_along_one_axis_at_0_K_Å": {"Zr": 0.034, "Pt": 0.029, "Ga": 0.04, "Sb": 0.032}, "rms_displacement_by_axis_at_298_K_Å": {"Zr": {"c": 0.063, "perpendicular to c": 0.064}, "Pt": {"c": 0.066, "perpendicular to c": 0.066}, "Ga": {"c": 0.073, "perpendicular to c": 0.077}, "Sb": {"c": 0.067, "perpendicular to c": 0.065}}}, "ground_state": {"method": "r²SCAN", "program": "dft", "energy_above_hull_meV_per_atom": 0, "magnetic_order": "none"}, "notes_on_the_results": {"notes": ["The zone's boundary is listed only where a wave doubles the cell. The softest mode there has 58% of its kinetic energy on Pt, 19% on Zr and 14% on Sb, and moves the atoms mostly perpendicular to c."]}, "run_times": {"this_property": ["r²SCAN single point (12 atoms, 128 k-points): 21 s on 4 vCPUs (AMD EPYC).", "r²SCAN single point, 45 runs: from 15 s (12 atoms, 128 k-points) to 74 s (24 atoms, 64 k-points) on 16 vCPUs, summing to 24 min.", "r²SCAN DFPT permittivity and Born charges with their ground state (12 atoms, 5×5×5 k-mesh, further k-points of its own for the field's response): 22 s on 16 vCPUs (AMD EPYC).", "phonopy, phonon spectrum and thermal properties from given force constants (12 atoms): 3 s on 4 vCPUs (AMD EPYC).", "phonopy, phonon density of states from given force constants (12 atoms): 2 s on 4 vCPUs (AMD EPYC).", "phonopy, phonon dispersion from given force constants (12 atoms): 2 s on 4 vCPUs (AMD EPYC).", "Together these used 6.5 vCPU-hours."]}}